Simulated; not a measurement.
{"formula": "CoSe", "space_group": "P6_3/mmc", "property": "Bader charges", "method": {"name": "r²SCAN, with Bader's analysis of the density", "program": "our DFT code", "known_error": "In our tests on over 100 crystals, our DFT code's and VASP's mean charges of an element differed by 0.01 e in the median, and by about 0.3 e at most, in perchlorates, where our DFT code's match a calculation with all the electrons."}, "notes": ["A Bader charge is not an oxidation state: in a salt it's usually smaller, and in an alloy it also counts how the atoms share the space.", "Our own script averages the atoms' charges, and gives any maximum of the density on a bond between two like atoms of a non-metal or metalloid to those atoms.", "Electrons between the atoms, as in an electride, count as an atom's unless the density has a maximum there.", "The remaining notes are on the crystal's structure and ground state.", "A real form can lie above another if it is made at high pressure or temperature. DFT can also misrank two forms, as r²SCAN puts rutile above anatase, and hcp Co above bcc.", "A non-collinear magnetic order, of which none was calculated, may be lower.", "Without a U, r²SCAN can turn an insulating sulfide or selenide with moments into a metal, as r²SCAN did GaV₄S₈ in our tests, though most such metals had no gap in HSE06 either.", "r²SCAN can give a metal moments that are too large, or that the real one lacks, and can choose the wrong order."], "structure": {"cell": {"a": 3.737, "c": 5.175}, "sites": [["Co", "2a", 0, 0, 0], ["Se", "2c", "1/3", "2/3", 0.25]], "relaxed_in": "r²SCAN", "starting_structure": "a calculated one from the Materials Project"}, "values": {"mean_charges_e": {"Co": 0.59, "Se": -0.59}, "mean_basin_volumes_Å3": {"Co": 10.9, "Se": 20.4}}, "ground_state": {"method": "r²SCAN", "program": "our DFT code", "energy_above_hull_meV_per_atom": 85, "magnetic_order": "ferromagnetic"}, "notes_on_the_results": {"notes": ["The remaining notes are on the crystal's structure and ground state.", "The crystal lies 85 meV per atom above another structure of this formula, one built by analogy with a form of MnSe, in space group F-43m."]}, "run_times": {"this_property": ["Our DFT code, r²SCAN single point with Bader charges (4 atoms, 5,200 k-points, spin-polarised): 1.8 min on 4 vCPUs (Intel Xeon)."]}}